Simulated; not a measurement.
{"formula": "ZnPt2AuO6", "space_group": "Cmmm", "property": "Mössbauer parameters", "of": {"nucleus": "197Au"}, "method": {"name": "r²SCAN", "program": "dft", "known_error": "Those of linear gold(I) were 11 to 38% too small, and those of square-planar gold(III) up to 1.9 mm/s off, most of all where the measured one is near zero."}, "notes": ["Spin–orbit coupling is left out, which can move the gradients at and beside Pt and Au. In our tests it moved some heavy elements' by next to nothing, and Bi's in Bi₂Se₃ by over half."], "structure": {"cell": {"a": 7.059, "b": 10, "c": 3.295}, "sites": [["Zn", "2a", 0, 0, 0], ["Pt", "4f", 0.25, 0.25, 0.5], ["Au", "2b", 0.5, 0, 0], ["O", "4j", 0, 0.1472, 0.5], ["O", "8p", 0.211, 0.3685, 0]], "relaxed_in": "r²SCAN", "starting_structure": "a calculated one, made by putting other elements into a structure from the Materials Project or the Crystallography Open Database and relaxing it with the learned potential PET-OMat"}, "values": {"sites": {"Au": {"isomer_shift_mm_per_s": null, "quadrupole_splitting_mm_per_s": 3.57, "Vzz_1e21_V_per_m2": 33.4, "asymmetry": 0.19, "Vzz_axis": "along c"}}}, "ground_state": {"method": "r²SCAN", "program": "dft", "energy_above_hull_meV_per_atom": 72, "magnetic_order": "none"}, "notes_on_the_results": {"notes": ["The parameters are for atoms at rest. Velocities are for the γ ray of 77.3 keV. The splitting has the sign of eQVzz, for the ground level's tabulated quadrupole moment Q of +547 mb (Stone, IAEA, INDC(NDS)-0833, 2021).", "At Au the isomer shift comes out as +1.50 mm/s.", "By Löwdin's projections in the DFT code, Au's d orbitals hold 9.05 electrons, and dxy + dx²−y² − (dxz + dyz)/2 − dz² is −0.57, with z along the axis of Vzz. These counts move charge from anions to cations, so they compare only between sites with like neighbours, and to about 0.03 electron. A positive imbalance makes Vzz more positive, but uneven p orbitals, which aren't counted, often outweigh it.", "The isomer shift is against a source in Pt, from the density at the nucleus by a straight line that is fitted to the measured shifts of 12 sites. It misses those by nearly a fifth of their range, so the shift isn't given as a value."]}, "run_times": {"this_property": ["r²SCAN single point with electric field gradients (10 atoms, 3,456 k-points): 67 s on 4 vCPUs (Intel Xeon).", "r²SCAN single point with electric field gradients on a coarser k-mesh as a check (10 atoms, 1,620 k-points): 23 s on 4 vCPUs (Intel Xeon).", "r²SCAN single point (10 atoms, 768 k-points): 38 s on 4 vCPUs (AMD EPYC).", "Together these used 8.5 vCPU-minutes."]}}